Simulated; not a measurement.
{"series": "Al(Me-amd)(C2H5)* → Al(C2H5)* + Me-amd* (Me-amd is N,N'-dimethylacetamidinate, C4H9N2), on the clean faces of conductors", "what_changes": "the face", "about": "These values are gathered from the members' own records, and the series may have further members that aren't given here. A pair of members is compared in the methods that have both. The methods disagree on it if two put it in opposite orders, each by more than any stated margin, and it's otherwise too close to tell if one is within that margin. Signs are counted likewise. A percentage is null where the mean size is within the margin. Agreement between methods doesn't show that they're right.", "quantities": [{"quantity": "the reaction's energy, in eV", "methods_and_checks": ["Plane-wave PAW DFT. rev-vdW-DF2 made the structures and vibrations, from starts that learned potentials proposed, and r²SCAN+rVV10, optB88-vdW and RPBE are single points on those structures. optB88-vdW is close kin to rev-vdW-DF2, so their agreement shows little, and RPBE has no dispersion, so it binds large fragments too weakly. A star marks what is adsorbed. Each fragment is alone in its cell on a clean face, where a film that grows is crowded and rough. Energies are electronic, with no zero-point energy unless they say so. Against 9 binding energies of H, O and small molecules on Ru, Rh and Ir, derived from measurements, the mean absolute error was 0.33 eV (29% of the mean size) in rev-vdW-DF2, 0.49 (43%) in r²SCAN+rVV10, 0.33 (29%) in optB88-vdW and 0.29 (25%) in RPBE. In rev-vdW-DF2, all of them were too strong. RPBE's error is mostly that of NH₃ and two alkanes, which it binds too weakly or not at all. In rev-vdW-DF2, 7 differences between them of over 0.2 eV (0.61 on average) were 25% off, and 100% had the right sign. So rev-vdW-DF2 missed our pass mark (0.2 eV and 25%, with differences under 50% off and 85% right in sign). Trends between faces are barely tested. No measured case had a halogen, a precursor or a large ligand, or was on Mo or a compound. In all 26 whole reactions that were checked against tabulated enthalpies (of metal halides, carbonyls and RuO₄), all four methods put the way from the gaseous precursor to the film too far uphill, by a mean 1.6 to 1.9 eV a molecule (47% to 57% of the mean size). Their spread doesn't show this error, and how it's shared among the steps is unknown."], "members": [{"member": "Al₃Sc(111)", "rev-vdW-DF2": 0.02, "r²SCAN+rVV10": -0.06, "optB88-vdW": 0.03, "RPBE": 0.36}, {"member": "CoAl(110)", "rev-vdW-DF2": -0.19, "r²SCAN+rVV10": -0.29, "optB88-vdW": -0.06, "RPBE": -0.29}, {"member": "IrAl(110)", "rev-vdW-DF2": -0.02, "r²SCAN+rVV10": -0.04, "optB88-vdW": 0.09, "RPBE": -0.34}, {"member": "NiAl(100)", "rev-vdW-DF2": -0.11, "r²SCAN+rVV10": -0.04, "optB88-vdW": -0.14, "RPBE": -0.45}, {"member": "NiAl(110)", "rev-vdW-DF2": 0.43, "r²SCAN+rVV10": 0.4, "optB88-vdW": 0.46, "RPBE": 0.25}, {"member": "Ni₂Al₃(10-11)", "rev-vdW-DF2": 0.0, "r²SCAN+rVV10": -0.07, "optB88-vdW": 0.06, "RPBE": -0.53}, {"member": "RhAl(110)", "rev-vdW-DF2": 0.18, "r²SCAN+rVV10": 0.1, "optB88-vdW": 0.3, "RPBE": 0.12}, {"member": "RuAl(100)", "rev-vdW-DF2": 0.36, "r²SCAN+rVV10": 0.31, "optB88-vdW": 0.5, "RPBE": 0.07}, {"member": "RuAl(110)", "rev-vdW-DF2": -0.02, "r²SCAN+rVV10": 0.02, "optB88-vdW": 0.09, "RPBE": -0.21}, {"member": "η₂-CuAl(001)", "rev-vdW-DF2": 0.48, "r²SCAN+rVV10": 0.63, "optB88-vdW": 0.5, "RPBE": -0.02}, {"member": "θ-CuAl₂(001)", "rev-vdW-DF2": 0.24, "r²SCAN+rVV10": 0.18, "optB88-vdW": 0.35, "RPBE": -0.19}, {"member": "θ-CuAl₂(101)", "rev-vdW-DF2": 0.26, "r²SCAN+rVV10": 0.34, "optB88-vdW": 0.35, "RPBE": 0.09}], "agreement": {"margin": 0.05, "all methods but RPBE": {"on_each_member's_sign": {"agree": 7, "too_close_to_tell": 4}, "on_each_pair's_order": {"agree": 49, "too_close_to_tell": 16}}, "all methods": {"on_each_member's_sign": {"agree": 5, "disagree": 5, "too_close_to_tell": 2}, "on_each_pair's_order": {"agree": 37, "disagree": 16, "too_close_to_tell": 13}}, "r²SCAN+rVV10 against rev-vdW-DF2": {"on_each_member's_sign": {"agree": 7, "disagree": 0, "too_close_to_tell": 5}, "on_each_pair's_order": {"agree": 54, "disagree": 0, "too_close_to_tell": 12}, "mean_difference": -0.0125, "mean_absolute_difference_as_percent_of_the_mean_size": 35.9, "mean_absolute_difference_in_changes_between_members_as_percent_of_their_mean_size": 34.5}, "optB88-vdW against rev-vdW-DF2": {"on_each_member's_sign": {"agree": 8, "disagree": 0, "too_close_to_tell": 4}, "on_each_pair's_order": {"agree": 53, "too_close_to_tell": 12}, "mean_difference": 0.075, "mean_absolute_difference_as_percent_of_the_mean_size": 41.6, "mean_absolute_difference_in_changes_between_members_as_percent_of_their_mean_size": 24.6}, "RPBE against rev-vdW-DF2": {"on_each_member's_sign": {"agree": 6, "too_close_to_tell": 5}, "on_each_pair's_order": {"agree": 40, "disagree": 13, "too_close_to_tell": 13}, "mean_difference": -0.231, "mean_absolute_difference_as_percent_of_the_mean_size": 149.4, "mean_absolute_difference_in_changes_between_members_as_percent_of_their_mean_size": 100.2}}}, {"quantity": "the barrier, as the rise from the reactants to the highest of them, the top and the products, in eV", "methods_and_checks": ["Plane-wave PAW DFT. rev-vdW-DF2 made the structures and vibrations, from starts that learned potentials proposed, and r²SCAN+rVV10, optB88-vdW and RPBE are single points on those structures. optB88-vdW is close kin to rev-vdW-DF2, so their agreement shows little, and RPBE has no dispersion, so it binds large fragments too weakly. A star marks what is adsorbed. Each fragment is alone in its cell on a clean face, where a film that grows is crowded and rough. Energies are electronic, with no zero-point energy unless they say so. Against 15 barriers of small molecules on Ru, Rh, Ir and NiAl, derived from measurements (three are those of functionals that match molecular beams, one of them RPBE), the mean absolute error was 0.41 eV (46% of the mean size) in rev-vdW-DF2, 0.50 (55%) in r²SCAN+rVV10, 0.35 (39%) in optB88-vdW and 0.16 (18%) in RPBE. On average rev-vdW-DF2 put the 7 from the gas 0.56 eV (77%) too low, the 5 splittings on the surface 0.29 eV (31%) too low and the 3 recombinations 0.28 eV (22%) too high. In rev-vdW-DF2, 29 differences between them of over 0.2 eV (0.87 on average) were 58% off, and 86% had the right sign. So rev-vdW-DF2 missed our pass mark (0.2 eV and 25%, with differences under 50% off and 85% right in sign). RPBE met it. Trends between faces are barely tested. No measured case had a halogen, a precursor or a large ligand, or was on Mo or a silicide. In all 26 whole reactions that were checked against tabulated enthalpies (of metal halides, carbonyls and RuO₄), all four methods put the way from the gaseous precursor to the film too far uphill, by a mean 1.6 to 1.9 eV a molecule (47% to 57% of the mean size). Their spread doesn't show this error, and how it's shared among the steps is unknown."], "members": [{"member": "Al₃Sc(111)", "note": "The reactants are still whole on both sides of this saddle, so it only changes how they're bound.", "rev-vdW-DF2": 0.34, "r²SCAN+rVV10": 0.39, "optB88-vdW": 0.35, "RPBE": 0.45}, {"member": "CoAl(110)", "rev-vdW-DF2": 0.18, "r²SCAN+rVV10": 0.17, "optB88-vdW": 0.23, "RPBE": 0.28}, {"member": "IrAl(110)", "note": "On a rigid slab the saddle has no imaginary mode, so its lowest one is left out of the rates.", "rev-vdW-DF2": 0.23, "r²SCAN+rVV10": 0.26, "optB88-vdW": 0.25, "RPBE": 0.11}, {"member": "NiAl(100)", "rev-vdW-DF2": 0.8, "r²SCAN+rVV10": 0.89, "optB88-vdW": 0.82, "RPBE": 0.51}, {"member": "NiAl(110)", "rev-vdW-DF2": 0.58, "r²SCAN+rVV10": 0.51, "optB88-vdW": 0.65, "RPBE": 0.71}, {"member": "Ni₂Al₃(10-11)", "note": "The reactants are still whole on both sides of this saddle, so it only changes how they're bound.", "r²SCAN+rVV10": 1.08, "optB88-vdW": 1.07, "RPBE": 0.84}, {"member": "RhAl(110)", "rev-vdW-DF2": 0.38, "optB88-vdW": 0.43, "RPBE": 0.53}, {"member": "RuAl(100)", "rev-vdW-DF2": 0.71, "r²SCAN+rVV10": 0.78, "optB88-vdW": 0.76, "RPBE": 0.46}, {"member": "RuAl(110)", "optB88-vdW": 0.42, "RPBE": 0.64}, {"member": "η₂-CuAl(001)", "rev-vdW-DF2": 1.04, "r²SCAN+rVV10": 1.14, "optB88-vdW": 1.06, "RPBE": 0.8}, {"member": "θ-CuAl₂(001)", "note": "On a rigid slab the saddle has no imaginary mode, so its lowest one is left out of the rates.", "r²SCAN+rVV10": 0.85, "RPBE": 0.94}, {"member": "θ-CuAl₂(101)", "r²SCAN+rVV10": 0.76, "optB88-vdW": 0.72, "RPBE": 0.71}]}]}